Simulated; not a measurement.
{"formula": "Cs2Ag2ZrTe4", "space_group": "C222", "property": "band gap under pressure", "method": {"name": "r²SCAN+rVV10, from cells of slightly less and more volume with the shape and atoms relaxed, at 0 K", "program": "dft", "known_error": "In our tests of r²SCAN on nine mostly stiff crystals without moments, the gap's dE/d ln V was on average 1.0 eV from the measured one and its dE/dP 7 meV per GPa, though a soft crystal's error per GPa can be many times that."}, "notes": ["The slopes leave out spin–orbit coupling, which can change them.", "The remaining notes are on the crystal's structure and ground state.", "r²SCAN+rVV10 puts Cu's and Ag's filled d levels too high, so such a compound's gap is typically 0.6 to 1.1 eV too narrow, and can close."], "structure": {"cell": {"a": 6.547, "b": 15.207, "c": 6.543}, "sites": [["Cs", "4k", 0.25, 0.25, 0.2601], ["Ag", "2a", 0, 0, 0], ["Ag", "2c", 0.5, 0, 0.5], ["Zr", "2b", 0, 0.5, 0], ["Te", "8l", 0.2429, 0.3943, 0.7582]], "relaxed_in": "r²SCAN+rVV10", "starting_structure": "a measured one from the Crystallography Open Database"}, "values": {"gap_slope_with_pressure_meV_per_GPa": -104, "gap_slope_with_log_volume_eV": 2.35, "least_direct_gap_slope_with_log_volume_eV": 1.36, "hydrostatic_bulk_modulus_GPa": 22.5}, "ground_state": {"method": "r²SCAN+rVV10", "program": "dft", "energy_above_hull_meV_per_atom": 0, "band_gap_eV": 1.59, "band_gap_with_spin_orbit_eV": 1.57, "magnetic_order": "none"}, "notes_on_the_results": {"notes": ["With 2% less and more volume (steps of 0.02 in ln V), and the shape and atoms relaxed, the pressure changes by +0.47 and −0.43 GPa, which is a bulk modulus of 22.5 GPa. Each 1% of volume changes a by 0.28%, b by 0.45% and c by 0.27%.", "The r²SCAN+rVV10 gap changes by −48 meV when squeezed and by +46 meV when stretched, so dE/d ln V is 2.35 eV and dE/dP is −104.3 meV per GPa.", "The least direct gap changes by −28 meV when squeezed and by +26 meV when stretched, so its dE/d ln V is 1.36 eV and its dE/dP is −60.5 meV per GPa."]}, "run_times": {"this_property": ["r²SCAN+rVV10 relaxation in a fixed cell, 6 runs (9 atoms, 120 k-points): from 11 s (1 step) to 25 s (3 steps) on 16 vCPUs (AMD EPYC), summing to 1.8 min.", "r²SCAN+rVV10 single point with band energies (9 atoms, 36 k-points, bands at 30 k-points): 17 s on 4 vCPUs (AMD EPYC).", "r²SCAN+rVV10 single point with band energies, 2 runs (9 atoms, 36 k-points, bands at 52 k-points): 13 to 15 s each on 16 vCPUs (AMD EPYC).", "Together these used 38 vCPU-minutes."]}}